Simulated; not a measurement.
{"material": "amorphous In₈₇Ge₁₃ oxide", "nominal_atomic_percent": {"Ge": 5.07, "In": 33.92, "O": 61.01}, "how_its_cells_were_made": "The learned potential PET-MAD-S 1.6 cooled 6 melts of about 100 atoms (starting temperature 3000 to 3500 K) at 67 to 230 K/ps, with its pressure corrected to DFT's, to 45% of their starting temperature, and then to 300 K in a few ps. VASP, in r²SCAN+rVV10 without spin, then relaxed each glass's atoms and volume at 0 K. Springs kept the hot anions from pairing. So fast a quench leaves more disorder than a real glass has, and the composition may really crystallise or unmix.", "cell": "Number 6 of 6. One cell's values scatter about the glass's.", "atoms_in_the_cell": {"Ge": 5, "In": 34, "O": 61}, "structure": {"method": "A learned potential's quench, last relaxed in r²SCAN+rVV10 by our DFT code.", "cubic_cell_side_angstrom": 11.021, "positions_angstrom": {"Ge": [[8.28, 8.82, 6.21], [4.24, 0.92, 7.68], [0.71, 1.72, 6.75], [0.52, 6.21, 3.05], [2.64, 9.93, 2.73]], "In": [[0.22, 8.59, 0.58], [3.43, 10.52, 10.58], [0.05, 6.73, 6.39], [4.21, 2.76, 10.32], [10.95, 0.58, 3.31], [5.26, 8.0, 2.0], [2.66, 4.92, 7.77], [8.32, 9.37, 2.9], [7.78, 3.82, 10.28], [10.8, 5.48, 10.05], [1.42, 3.85, 4.92], [2.07, 9.79, 5.97], [7.05, 6.02, 4.8], [3.28, 6.83, 4.44], [5.71, 0.35, 2.02], [5.02, 2.48, 4.87], [6.21, 3.88, 7.33], [8.49, 6.19, 1.19], [2.63, 5.48, 0.63], [7.09, 9.19, 10.73], [5.67, 4.54, 2.26], [4.93, 8.58, 7.83], [3.23, 2.19, 2.32], [5.22, 9.98, 5.04], [8.17, 6.53, 8.49], [5.15, 6.16, 9.9], [7.3, 1.0, 8.81], [10.44, 10.74, 8.64], [1.85, 7.88, 8.89], [9.24, 0.42, 0.44], [0.16, 2.57, 0.57], [9.23, 3.61, 2.99], [8.24, 1.04, 5.51], [9.28, 3.73, 6.84]], "O": [[6.59, 5.16, 8.86], [1.33, 6.95, 10.82], [6.5, 8.67, 6.37], [3.62, 4.58, 9.58], [1.17, 4.14, 10.85], [3.84, 0.15, 3.16], [11.01, 0.85, 10.4], [6.22, 0.77, 5.01], [1.79, 3.06, 7.04], [6.64, 5.12, 0.49], [10.1, 9.89, 1.72], [3.83, 6.81, 8.28], [5.65, 2.44, 2.77], [10.43, 6.99, 1.93], [3.67, 0.14, 6.2], [7.42, 7.96, 1.45], [0.3, 9.15, 9.62], [10.76, 4.78, 5.89], [1.13, 8.35, 6.98], [5.76, 4.38, 5.35], [4.18, 1.16, 0.66], [8.74, 10.41, 6.82], [5.29, 6.36, 3.48], [7.89, 5.44, 6.59], [8.46, 1.93, 10.27], [3.91, 3.88, 1.2], [3.48, 8.45, 3.08], [5.6, 10.89, 8.17], [9.19, 10.83, 4.13], [9.73, 1.84, 2.03], [5.15, 9.63, 0.52], [4.31, 6.76, 0.62], [6.45, 7.86, 9.23], [9.21, 6.93, 10.33], [8.45, 10.35, 9.63], [9.29, 7.77, 7.22], [6.05, 2.65, 9.45], [7.5, 10.74, 1.27], [3.28, 1.2, 9.13], [1.33, 1.56, 2.01], [7.6, 2.31, 7.19], [6.15, 9.55, 3.25], [8.78, 2.92, 4.86], [9.44, 4.3, 0.74], [3.86, 8.51, 5.78], [0.13, 4.48, 3.21], [0.79, 7.19, 4.46], [4.6, 2.52, 7.01], [8.35, 7.99, 4.61], [2.07, 9.79, 1.08], [1.39, 10.14, 3.96], [3.31, 9.39, 8.9], [0.9, 5.98, 8.29], [9.26, 4.59, 8.84], [1.05, 0.08, 7.27], [3.19, 3.1, 4.14], [2.61, 5.43, 5.77], [7.78, 5.15, 3.01], [10.16, 1.83, 7.49], [0.57, 1.82, 4.98], [2.22, 5.98, 2.64]]}}, "density": {"method": "The volume that VASP's r²SCAN+rVV10 gave after the learned potential's quench.", "known_error": "It was 4% from the measured density (root mean square) in 45 oxide glasses and dense films.", "g_per_cm3": 6.5}, "thermal_conductivity": {"method": "Calculated by the harmonic theory of Allen and Feldman, in r²SCAN+rVV10 without spin, by our plane-wave PAW DFT code. That relaxed the cell's atoms again at its volume, to 0.003 eV/Å, and found its force constants by perturbation theory, at 500 eV and Γ. They were interpolated to 4×4×4 wavevectors, with the long-ranged forces of the Born charges. A mode's diffusivity sums its couplings to the others by the heat flux, and we gave that sum's delta function a Gaussian's standard deviation of 0.98 meV, which is four spacings of the lower half of the modes. The modes have Bose–Einstein statistics, and the structure is frozen at every temperature. Anharmonicity, the long free paths of sound waves, any electrons' heat and a film's interfaces are left out.", "known_error": "It usually reads low, and it failed its check on films. For about 55 bulk oxide glasses at room temperature, it gave a median 0.8 of the measured value, and 0.65 to 1.1 for eight in ten. About a quarter of those were measured as diffusivities, which we multiplied by our own heat capacities. For 19 oxide and nitride films the median was 0.8 too, but that range was 0.5 to 1.6, and it predicted the changes between one laboratory's films no better than assuming none. In–Zn and In–Ga–Zn oxides read 0.45 to 0.75, and no oxide of Hf or Zr could be checked. Other temperatures are nearly unchecked, and the cold values can be much lower still, as Si₃N₄'s was at 100 K.", "at_300_k_w_per_m_k": 0.741, "along_x_y_and_z_at_300_k_w_per_m_k": [0.701, 0.751, 0.772], "by_temperature_w_per_m_k": {"100 K": 0.434, "150 K": 0.563, "200 K": 0.647, "250 K": 0.703, "300 K": 0.741, "400 K": 0.787, "500 K": 0.811, "600 K": 0.826}}, "dielectric_response": {"method": "Perturbation theory in r²SCAN+rVV10 by our DFT code, on a shifted 2×2×2 mesh, with the ions' part from the harmonic modes at Γ. One soft mode can dominate that part in a cell.", "known_error": "These weren't themselves checked against measurements. In 356 oxide cells both constants were a median 2% above those of a method in VASP, whose static constant erred by about 25% against measured oxides. That one was 1.6 to 1.8 times too high for five of nine films with much La or Zr, and only 0.4 to 0.6 of the four highest measured constants, those of Nb₂O₅, SrTa₂O₆, LaLuO₃ and a bismuth borate.", "electronic_dielectric_constant": 4.29, "static_dielectric_constant": 15.0, "mean_born_charges_e": {"Ge": 3.28, "In": 3.27, "O": -2.09}}, "notes_on_the_results": {"remarks": ["1 of the 6 melts showed Bragg peaks at first, and ended amorphous only when cooled again, faster."]}, "run_times": ["r²SCAN+rVV10 relaxation, perturbation theory with a field and Allen–Feldman sums in our DFT code (100 atoms): 724 s on 16 vCPUs (AMD EPYC)."]}